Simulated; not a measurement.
{"series": "Mo on Zr's site in different crystals", "what_changes": "the host, in order of its band gap", "about": "These values are gathered from the members' own records, and the series may have further members that aren't given here. A pair of members is compared in the methods that have both. The methods disagree on it if two put it in opposite orders, each by more than any stated margin, and it's otherwise too close to tell if one is within that margin. Signs are counted likewise. A percentage is null where the mean size is within the margin. Agreement between methods doesn't show that they're right.", "quantities": [{"quantity": "the donor level, at which it stops being positive, in eV below the conduction-band bottom", "methods_and_checks": ["Each member is one guest atom in a supercell at one k-point, corrected for the cell's size, and usually by a larger cell in r²SCAN, which in narrow gaps has four. With VASP its structures were searched for in PBEsol and relaxed in r²SCAN, with rVV10 where that is named. The hybrids HSE06 and DD-RSH-CAM, in our DFT code, start mainly from those and from each other's, and r²SCAN's levels are set against HSE06's band edges, so the three aren't independent. Spin–orbit coupling is left out. Where an element has several sites, members may be on different ones. A value that isn't settled is left out, and the members' own records have further doubts. On 104 measured levels r²SCAN was 14% of the gap off on average, which passed our mark. It missed on 3d metals on a site and in Ge. On 105 measured levels HSE06 was 13% of the gap off on average, which passed our mark. It missed on 3d metals on a site, on interstitials and in Ge. On 98 measured levels DD-RSH-CAM was 16% of the gap off on average, which passed our mark. It missed on 3d metals on a site, on interstitials, in Ge, on single acceptors, on interstitial hydrogen and on 3d metals. The tests of the method as it's run here weren't blind: the calculation, and our rules for which values count, were refined after results on those cases had been seen, though nothing was fitted to them. In earlier blind tests against measurement, all three passed our mark on hydrogen and missed it on single donors, and r²SCAN passed it on 3d metals and missed it on single acceptors. A level in the gap is never negative, so the tally of signs says nothing here."], "members": [{"member": "Pb2ZrTiO6 (R3m)", "r²SCAN": 1.25, "HSE06": 1.36, "DD-RSH-CAM": 1.77}, {"member": "PbZrO3 (Pbam)", "note": "It isn't settled in DD-RSH-CAM. The host is probably unstable at 0 K.", "r²SCAN": 1.3, "HSE06": 1.49}, {"member": "ZrO2 (P2_1/c)", "r²SCAN": 2.4, "HSE06": 2.6, "DD-RSH-CAM": 3.23}, {"member": "ZrO2 (Pca2_1)", "r²SCAN": 2.77, "HSE06": 2.94, "DD-RSH-CAM": 3.5}, {"member": "ZrO2 (P4_2/nmc)", "r²SCAN": 2.56, "HSE06": 2.67, "DD-RSH-CAM": 3.17}, {"member": "ZrSiO4 (I4_1/amd)", "note": "At a charge of −2 the larger supercell gave no usable energy for its lowest state.", "r²SCAN": 3.31, "HSE06": 3.54, "DD-RSH-CAM": 4.53}], "agreement": {"margin": 0.05, "all methods": {"on_each_member's_sign": {"agree": 6, "disagree": 0}, "on_each_pair's_order": {"agree": 13, "disagree": 1, "too_close_to_tell": 1}}, "HSE06 against r²SCAN": {"on_each_member's_sign": {"agree": 6, "disagree": 0}, "on_each_pair's_order": {"agree": 14, "disagree": 0, "too_close_to_tell": 1}, "mean_difference": 0.168, "mean_absolute_difference_as_percent_of_the_mean_size": 7.4, "mean_absolute_difference_in_changes_between_members_as_percent_of_their_mean_size": 6.0}, "DD-RSH-CAM against r²SCAN": {"on_each_member's_sign": {"agree": 5, "disagree": 0}, "on_each_pair's_order": {"agree": 9, "disagree": 1}, "mean_difference": 0.782, "mean_absolute_difference_as_percent_of_the_mean_size": 31.8, "mean_absolute_difference_in_changes_between_members_as_percent_of_their_mean_size": 36.1}}}, {"quantity": "the acceptor level, at which it turns negative, in eV above the valence-band top", "methods_and_checks": ["Each member is one guest atom in a supercell at one k-point, corrected for the cell's size, and usually by a larger cell in r²SCAN, which in narrow gaps has four. With VASP its structures were searched for in PBEsol and relaxed in r²SCAN, with rVV10 where that is named. The hybrids HSE06 and DD-RSH-CAM, in our DFT code, start mainly from those and from each other's, and r²SCAN's levels are set against HSE06's band edges, so the three aren't independent. Spin–orbit coupling is left out. Where an element has several sites, members may be on different ones. A value that isn't settled is left out, and the members' own records have further doubts. On 104 measured levels r²SCAN was 14% of the gap off on average, which passed our mark. It missed on 3d metals on a site and in Ge. On 105 measured levels HSE06 was 13% of the gap off on average, which passed our mark. It missed on 3d metals on a site, on interstitials and in Ge. On 98 measured levels DD-RSH-CAM was 16% of the gap off on average, which passed our mark. It missed on 3d metals on a site, on interstitials, in Ge, on single acceptors, on interstitial hydrogen and on 3d metals. The tests of the method as it's run here weren't blind: the calculation, and our rules for which values count, were refined after results on those cases had been seen, though nothing was fitted to them. In earlier blind tests against measurement, all three passed our mark on hydrogen and missed it on single donors, and r²SCAN passed it on 3d metals and missed it on single acceptors. A level in the gap is never negative, so the tally of signs says nothing here."], "members": [{"member": "Pb2ZrTiO6 (R3m)", "r²SCAN": 2.65, "HSE06": 2.6, "DD-RSH-CAM": 2.66}, {"member": "PbZrO3 (Pbam)", "note": "It isn't settled in DD-RSH-CAM. The host is probably unstable at 0 K.", "r²SCAN": 2.73, "HSE06": 2.62}, {"member": "ZrO2 (P2_1/c)", "r²SCAN": 3.99, "HSE06": 3.88, "DD-RSH-CAM": 4.33}, {"member": "ZrO2 (Pca2_1)", "r²SCAN": 3.95, "HSE06": 3.82, "DD-RSH-CAM": 4.22}, {"member": "ZrO2 (P4_2/nmc)", "r²SCAN": 5.1, "HSE06": 4.85, "DD-RSH-CAM": 5.43}, {"member": "ZrSiO4 (I4_1/amd)", "note": "At a charge of −2 the larger supercell gave no usable energy for its lowest state.", "r²SCAN": 4.38, "HSE06": 4.22, "DD-RSH-CAM": 4.85}], "agreement": {"margin": 0.05, "all methods": {"on_each_member's_sign": {"agree": 6, "disagree": 0}, "on_each_pair's_order": {"agree": 13, "disagree": 0, "too_close_to_tell": 2}}, "HSE06 against r²SCAN": {"on_each_member's_sign": {"agree": 6, "disagree": 0}, "on_each_pair's_order": {"agree": 13, "disagree": 0, "too_close_to_tell": 2}, "mean_difference": -0.135, "mean_absolute_difference_as_percent_of_the_mean_size": 3.6, "mean_absolute_difference_in_changes_between_members_as_percent_of_their_mean_size": 6.8}, "DD-RSH-CAM against r²SCAN": {"on_each_member's_sign": {"agree": 5, "disagree": 0}, "on_each_pair's_order": {"agree": 9, "disagree": 0, "too_close_to_tell": 1}, "mean_difference": 0.284, "mean_absolute_difference_as_percent_of_the_mean_size": 7.1, "mean_absolute_difference_in_changes_between_members_as_percent_of_their_mean_size": 18.6}}}, {"quantity": "formation energy from the elements at 0 K, with the Fermi level in mid-gap, in eV", "methods_and_checks": ["The guest comes from its element at 0 K, and any atom that it replaces returns to its own, so no compound limits their chemical potentials. The Fermi level is in the middle of HSE06's gap, and each method has its own lowest charge there. The elements have r²SCAN's structures and magnetic orders in each method, but for weak moments and moves worth under 0.05 eV, and any change that r²SCAN found in a larger supercell is added in each. Unless it's noted otherwise, the r²SCAN and rev-vdW-DF2 values are VASP's, shifted by our DFT code's difference from it on single points in r²SCAN. The HSE06 value comes from the same code and supercells as its levels, with no dispersion forces. The rev-vdW-DF2 value comes from single points in VASP on r²SCAN's structures and spins, at each charge within 0.5 eV of the lowest in r²SCAN. HSE06's and rev-vdW-DF2's formation energies haven't been checked against measurements."], "members": [{"member": "Pb2ZrTiO6 (R3m)", "note": "HSE06's value rests on elemental Mo and Zr, and a hybrid is poorly suited to a metal with partly filled d bands.", "r²SCAN": 4.05, "HSE06": 4.32, "rev-vdW-DF2": 3.88}, {"member": "PbZrO3 (Pbam)", "note": "HSE06's value rests on elemental Mo and Zr, and a hybrid is poorly suited to a metal with partly filled d bands. The host is probably unstable at 0 K.", "r²SCAN": 4.46, "HSE06": 4.83, "rev-vdW-DF2": 4.3}, {"member": "ZrO2 (P2_1/c)", "note": "HSE06's value rests on elemental Mo and Zr, and a hybrid is poorly suited to a metal with partly filled d bands.", "r²SCAN": 5.46, "HSE06": 5.6, "rev-vdW-DF2": 5.37}, {"member": "ZrO2 (Pca2_1)", "note": "The charge in mid-gap is 0 in r²SCAN, 0 in HSE06, +1 in rev-vdW-DF2. HSE06's value rests on elemental Mo and Zr, and a hybrid is poorly suited to a metal with partly filled d bands.", "r²SCAN": 5.67, "HSE06": 5.64, "rev-vdW-DF2": 5.59}, {"member": "ZrO2 (P4_2/nmc)", "note": "The charge in mid-gap is +2 in r²SCAN, +1 in HSE06, +2 in rev-vdW-DF2. HSE06's value rests on elemental Mo and Zr, and a hybrid is poorly suited to a metal with partly filled d bands.", "r²SCAN": 5.33, "HSE06": 5.48, "rev-vdW-DF2": 5.22}, {"member": "ZrSiO4 (I4_1/amd)", "note": "The charge in mid-gap is 0 in r²SCAN, +1 in rev-vdW-DF2. At a charge of −2 the larger supercell gave no usable energy for its lowest state.", "r²SCAN": 6.89, "rev-vdW-DF2": 6.71}], "agreement": {"margin": 0.1, "all methods": {"on_each_member's_sign": {"agree": 6, "disagree": 0}, "on_each_pair's_order": {"agree": 14, "disagree": 0, "too_close_to_tell": 1}}, "rev-vdW-DF2 against r²SCAN": {"on_each_member's_sign": {"agree": 6, "disagree": 0}, "on_each_pair's_order": {"agree": 15, "disagree": 0}, "mean_difference": -0.132, "mean_absolute_difference_as_percent_of_the_mean_size": 2.5, "mean_absolute_difference_in_changes_between_members_as_percent_of_their_mean_size": 4.4}, "HSE06 against r²SCAN": {"on_each_member's_sign": {"agree": 5, "disagree": 0}, "on_each_pair's_order": {"agree": 9, "disagree": 0, "too_close_to_tell": 1}, "mean_difference": 0.18, "mean_absolute_difference_as_percent_of_the_mean_size": 3.8, "mean_absolute_difference_in_changes_between_members_as_percent_of_their_mean_size": 21.9}}}]}